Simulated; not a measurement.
{"film": "amorphous InGaZnO₄ of low density (5.53 g/cm³)", "defect": "one H in an oxygen vacancy", "method": "Plane-wave PAW DFT in VASP 6.6.1, with the potentials In_d, Ga_d_GW, Zn, O and H, at 450 eV, in a periodic amorphous cell of about 72 metal atoms, made self-consistent at the one k-point (¼, ¼, ¼). Each run begins with a rough one in PBEsol, which in a charged cell gives a BRMIX warning, as it starts from neutral atoms. Every run is a single point at a structure that r²SCAN relaxed in our DFT code, in a cell that a learned potential had quenched. A defect's structure is a minimum from a search about one site. It needn't be the lowest there, nor its charge the stable one. The cell has one defect for about 100 O, and a uniform background cancels any charge. Its O are matched to the perfect film's by the least movement, which also names any vacant site, and a distance from the defect is from the nearest of that site and its H. r²SCAN and LAK are meta-GGAs, and HSE06 is a screened hybrid. A shift is a core electron's binding energy, as XPS sees it, less its element's mean in the perfect cell. An initial-state shift has no hole, and is that of the depth of r²SCAN's 1s level, for the metals too. A shift with the hole comes from the cost in total energy of taking an electron from one atom's O 1s, In 3d, Ga 2p or Zn 2p shell and out of the cell, while the valence electrons relax, without spin, and the atoms and the other core electrons are held. That cost less the 1s level's depth is set against its mean over eight O, or two atoms of that metal, drawn at random from the perfect cell, and the difference is added to the initial-state shift. A defect's cell is aligned with the perfect one on the levels of the half of the atoms that lie furthest from the defect. The atoms described are any hydroxyl's O, the nearest metal to any H on metal and, where electrons are trapped, the nearby metal or pair of metals whose spheres gain most s electrons in r²SCAN. Beside an H, those must also match the metals that hold the electrons in our DFT code. If that leaves no O or no metal, the most changed one is added, which is that within 4 Å whose 1s level the defect moves most, up or down. In, Ga and Zn count as bonded to O within 2.65, 2.35 and 2.5 Å, and to H within 2.45, 2.2 and 2.25, and H to O within 1.3.", "film's_making": "The film is modelled by 8 cubic, periodic and stoichiometric cells of 168 atoms, with no surface and no hydrogen of their own. A learned potential cooled each from a melt, at 10 K/ps from 1,900 to 700 K, in a swollen box that it then released, which left it less dense, with wider voids. r²SCAN relaxed the cells to zero pressure, though a cube keeps a shear stress of about 1 GPa, and aged them: it put a vacancy (neutral, and +2) or a proton at each O, or a hydride beside each metal atom, relaxed, undid that and relaxed again, and kept any form that was over 0.04 eV lower with no O–O or metal–metal bond. A wider search can still find lower ones. A sputtered or ALD film isn't made so, and its structure may differ.", "known_errors": "An initial-state shift can have the wrong sign beside a defect: in our first 450 or so defects, r²SCAN's hole added 0.4 to 1.0 eV at a hydroxyl, and took 0.3 to 1.0 eV from a metal with trapped electrons, 0.2 ± 0.1 from a hydride's metal and 0.1 ± 0.2 from an O beside a vacancy. Beside a charged defect that was alone, with no free carriers, the shifts would be roughly 0.2 eV higher for each positive charge and lower for each negative one, which can be 100% of them, and that isn't added. The few drawn atoms leave the zero of the shifts with a hole unsure by about 0.04 eV, or 8% of a shift of 0.5 eV. In five defects' cells, a cutoff of 600 eV or four k-points moved r²SCAN's shifts by at most 0.01 eV, or 2% of their mean size. Between gases, such shifts were within about 5% of those of PySCF with all electrons, though each metal had only two or three gases. No larger cell was tried, and no second code has repeated a film.", "lab_check": "Against hydroxyls' measured O 1s shifts in eight crystalline hydroxides and oxyhydroxides, r²SCAN's were 14% (0.16 eV) off on average, mostly too small, which passes our bar of 25%. LAK's and HSE06's were 12% off. In amorphous InGaZnO₄, ZnGa₂O₄ and ZnAl₂O₄, seven separations of O 1s from a metal's line, less the same in that metal's own oxide, were 92% (0.23 eV) off in r²SCAN, which misses that bar, though the sources themselves scatter by 0.1 to 0.3 eV. The shifts of metal–metal bonds in GaSe and InSe had the right sign and were 33% too small, but are too few for a test. No shift at a vacancy or a hydride was checked.", "series": "XPS shifts: single H atoms in oxygen vacancies in amorphous InGaZnO₄ of low density (5.53 g/cm³)", "cell": {"name": "cell 4, site 86", "atoms_with_no_defect": "In24 Ga24 Zn24 O96", "side_Å": 13.16, "film's_density_g/cm³": 5.53}, "charge": "+1", "hydrogen_is": "H on metal", "metals_about_the_vacant_site_in_the_perfect_film": "InGaZn", "atoms_within_4_Å_of_the_defect_or_described_below,_by_their_numbers_in_this_cell,_xyz_in_Å": "the vacant site: 0.30 -0.13 0.04; H 167: 0.00 0.00 0.00; Ga 47: -0.57 -0.80 -1.30; Zn 50: -0.93 0.80 1.28; In 16: 1.63 -1.42 1.41; O 106: 1.12 -1.40 -1.87; O 153: 0.35 -0.30 2.57; O 122: 2.82 -0.16 0.31; O 89: -2.10 1.77 -0.07; Ga 31: 2.61 -0.25 -1.54; O 108: -1.80 -2.03 -0.72; O 126: -1.36 0.27 -2.53; O 165: -2.27 -0.50 1.95; Ga 37: -1.46 2.00 -1.85; O 166: 1.43 -3.16 0.25; O 94: 0.21 2.72 -1.78; O 149: -0.57 2.47 2.25; Ga 32: -2.98 -1.69 0.69; Ga 25: 1.57 -3.25 -1.58; In 6: -1.07 -1.72 3.31; O 78: 3.04 1.31 -2.39; Zn 54: -1.69 3.56 0.68", "about_this_form": ["The film doesn't go back once this defect is undone, so its changes include a lasting rearrangement."], "atoms": [{"line": "O 1s of atom 153", "is": "the most changed O within 4 Å", "neighbours_(and_how_many_O_each_metal_has)": "In at 2.07 Å (4 O), Zn at 2.12 Å (4 O), In at 2.14 Å (5 O), In at 2.18 Å (5 O)", "from_the_defect_Å": 2.53, "in_the_perfect_film": "In at 2.06 Å (5 O), In at 2.10 Å (5 O), In at 2.12 Å (5 O), Zn at 2.23 Å (5 O)", "moved_from_there_Å": 0.27, "initial-state_shift_in_r²SCAN_eV": 0.68, "of_which_the_change_from_the_perfect_film_eV": 0.63, "shift_with_the_hole_eV": {"r²SCAN": 0.47, "LAK": 0.48, "HSE06": 0.51}}, {"line": "Ga 2p of atom 47", "is": "the nearest metal to an H on metal", "neighbours": "O at 1.81, 1.84 and 1.89 Å; H at 1.63 Å; nearest metal Ga at 2.99 Å", "from_the_defect_Å": 1.63, "in_the_perfect_film": "O at 1.81, 1.83, 1.86 and 1.90 Å; nearest metal Ga at 3.06 Å", "moved_from_there_Å": 0.15, "initial-state_shift_in_r²SCAN_eV": 0.99, "of_which_the_change_from_the_perfect_film_eV": 0.67, "shift_with_the_hole_eV": {"r²SCAN": 0.86, "LAK": 0.87, "HSE06": 0.92}}], "other_atoms_within_4_Å": {"columns": "the atom (and its neighbours), its distance from the defect in Å, its initial-state shift in r²SCAN, and the change in that from the perfect film, in eV", "rows": ["Zn 50 (4 O and 1 H, was 5 O) 1.77 0.63 0.90", "In 16 (4 O, was 5 O) 2.30 0.86 0.62", "O 106 (Ga3) 2.44 1.26 0.40", "O 122 (In2Ga) 2.54 0.96 0.46", "O 89 (GaZn3) 2.75 0.49 0.23", "Ga 31 (4 O) 2.80 0.59 0.12", "O 108 (InGa2) 2.81 0.93 0.07", "O 126 (Ga2Zn) 2.88 0.54 0.15", "O 165 (In2GaZn) 3.03 0.43 0.15", "Ga 37 (4 O) 3.09 0.09 0.11", "O 166 (In2Ga) 3.23 0.50 0.32", "O 94 (Ga2Zn) 3.26 -0.25 0.11", "O 149 (In2Zn3) 3.39 0.29 0.08", "Ga 32 (4 O) 3.50 0.32 -0.03", "Ga 25 (4 O) 3.74 0.71 0.26", "In 6 (5 O) 3.88 0.09 0.20", "O 78 (GaZn3) 3.94 0.16 0.08", "Zn 54 (4 O) 4.00 0.42 0.17"]}, "initial-state_shifts_in_r²SCAN_of_the_cell's_95_O": {"mean_change_from_the_perfect_film_of_the_11_within_4_Å_eV": 0.24, "greatest_eV": {"here": 1.26, "at_the_same_sites_in_the_perfect_film": 0.95}, "number_over_+0.8_eV": {"here": 5, "at_the_same_sites_in_the_perfect_film": 4}}, "rough_addition_to_the_shifts_beside_the_defect_if_it_were_alone,_with_no_background_or_free_carriers,_as_a_point_charge_in_the_film's_calculated_static_permittivity_eV": 0.23, "mean_seconds_for_one_hole_on_16_vCPUs,_with_the_last_two_starting_from_r²SCAN's_orbitals": {"the start in PBEsol": 682, "r²SCAN": 448, "LAK": 565, "HSE06": 2768}, "run_times": ["r²SCAN ground state, with core levels and field gradients, in VASP, 2 runs (168 atoms): 605 to 832 s each on 16 vCPUs (AMD EPYC).", "single points with a core hole in r²SCAN, then LAK, then HSE06, in VASP, 2 runs (168 atoms): 3,023 to 5,907 s each on 16 vCPUs (AMD EPYC).", "LAK ground state, with core levels and field gradients, in VASP (168 atoms): 864 s on 16 vCPUs (Intel Xeon).", "HSE06 ground state, with core levels and field gradients, in VASP (168 atoms): 3,345 s on 16 vCPUs (AMD EPYC)."]}